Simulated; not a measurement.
{"formula": "Ba3Ga2Ge4", "space_group": "C2/m", "property": "orbital make-up of the electronic states", "method": {"name": "r²SCAN, with Löwdin's projections of the states", "program": "our DFT code", "known_error": "In our tests on 61 crystals, our DFT code and VASP agreed within 0.05 eV on a centre and 1 point on a share nine times in ten, but another choice of orbitals often changes a share by 10 to 60% of itself, and typically moves a centre by 0.1 eV, or by 0.3 for an early metal's d and 0.7 for a metal's p."}, "notes": ["Our DFT code projects the states on free atoms' orbitals, made orthogonal by Löwdin's method, and our own script averages over energy, so counts and shares are approximate.", "A shell's centre is the mean energy of the middle 80% of its filled states, over all its element's atoms, and its marks are the means around their 10% and 90% points. Its count includes its share of the bonds, so a formally empty shell has one too.", "Energies are from the Fermi level, and states are counted down to −17 eV. A shell may have gaps between its marks, so its centre is a mean and needn't be a level. Weight in a distant band can pull a mark far out, and the centre too.", "Densities of states are of both spins, and are converged to about 5%, except beside narrow peaks and in dips. Those at the Fermi level are averaged over about 0.1 eV, so beside a steep edge they take in its tail.", "The rest of the states lies in shells that aren't named, such as most elements' outer s, or in no orbital, as between the atoms. Most metals' empty p shells aren't projected on, so their neighbours' counts and shares take in part of that weight.", "The empty d shell of Ba is projected on for the shares, and not for the counts.", "The d shell of Ba is wide enough to take in part of the neighbours' states, so its weight at the Fermi level can be too high.", "These states are calculated without spin–orbit coupling, which would split Ba 5p."], "caution": "The crystal's structure or ground state is in some doubt; see the notes after the results.", "values": {"filled_shells": {"Ba 5p": {"electrons_per_atom": 5.9, "centre_eV": -13.83, "lower_mark_eV": -14.1, "upper_mark_eV": -13.1}, "Ga 4s": {"electrons_per_atom": 1.2, "centre_eV": -6.57, "lower_mark_eV": -10.0, "upper_mark_eV": -2.9}, "Ga 4p": {"electrons_per_atom": 2.5, "centre_eV": -3.02, "lower_mark_eV": -9.9, "upper_mark_eV": -0.5}, "Ge 4s": {"electrons_per_atom": 1.4, "centre_eV": -8.64, "lower_mark_eV": -10.7, "upper_mark_eV": -4.5}, "Ge 4p": {"electrons_per_atom": 3.2, "centre_eV": -2.79, "lower_mark_eV": -7.6, "upper_mark_eV": -0.9}}, "states_at_the_fermi_level_per_eV_per_atom": 0.49, "mean_states_per_eV_per_atom_in_ranges_from_the_fermi_level": {"−1.5 to 0 eV": 0.38, "−0.3 to 0 eV": 0.43, "0 to 0.3 eV": 0.42, "0 to 1.5 eV": 0.38}, "shares_at_the_fermi_level_percent": {"Ba 5d": 44, "Ge 4p": 24, "Ga 4p": 19, "Ge 4s": 3, "Ga 4s": 2, "the rest": 7}, "states_at_the_fermi_level_per_eV_per_atom_of_its_element": {"Ba 5d": 0.65, "Ga 4s": 0.044, "Ga 4p": 0.42, "Ge 4s": 0.033, "Ge 4p": 0.26}}, "structure": {"cell": {"a": 12.864, "b": 4.294, "c": 9.079, "beta": 90.05}, "sites": [["Ba", "2a", 0, 0, 0], ["Ba", "4i", 0.3345, 0, 0.333], ["Ga", "4i", 0.4103, 0, 0.7417], ["Ge", "4i", 0.074, 0, 0.4058], ["Ge", "4i", 0.2567, 0, 0.9207]], "relaxed_in": "r²SCAN", "starting_structure": "a calculated one from the Alexandria database"}, "ground_state": {"method": "r²SCAN", "program": "our DFT code", "energy_above_hull_meV_per_atom": 23, "magnetic_order": "none"}, "notes_on_the_results": {"notes": ["Within 1.5 eV of the Fermi level the density of states, per eV and atom and averaged over about 0.1 eV, is highest (0.49) at +0.05 eV. Within 1.5 eV of the Fermi level it is lowest (0.26) at −0.40 eV.", "The remaining notes are on the crystal's structure and ground state.", "The crystal's relaxation moved far from the starting structure."]}, "run_times": {"this_property": ["Our DFT code, r²SCAN single point with density of states, 2 runs (9 atoms, 324 k-points, 2,048-point k-mesh for the density of states): 65 to 77 s each on 16 vCPUs (AMD EPYC).", "Of these, the runs added for the analysis of the shells (methods run: r²SCAN) used 17 vCPU-minutes.", "Of these, the runs added for the analysis of the Fermi level (methods run: r²SCAN) used 21 vCPU-minutes.", "A calculation may also rest on runs that weren't added for it."]}}